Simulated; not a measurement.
{"formula": "Sr2YAu4Ga3", "space_group": "P-4m2", "property": "electric field gradients and quadrupole couplings", "method": {"name": "r²SCAN", "program": "dft", "known_error": "These runs use's own PAW data, which differ from the ground state's."}, "notes": ["The gradients are for atoms at rest. Vzz is the tensor's principal value of largest size. A coupling is the size of eQVzz/h, for the isotope's tabulated quadrupole moment Q (Stone, IAEA, INDC(NDS)-0833, 2021). A site's number counts its element's sites in the structure's order.", "Spin–orbit coupling is left out, which can move the gradients at and beside Au. In our tests it moved some heavy elements' by next to nothing, and Bi's in Bi₂Se₃ by over half."], "caution": "Some of these results are doubtful; see the notes after them.", "values": {"sites": {"Sr": {"Vzz_1e21_V_per_m2": 2.25, "asymmetry": 0.51, "isotope": "87Sr", "quadrupole_coupling_size_MHz": 16.6, "highest_NQR_line_MHz": 2.7}, "Y": {"Vzz_1e21_V_per_m2": 6.25, "asymmetry": 0.0}, "Au1": {"Vzz_1e21_V_per_m2": 9.98, "asymmetry": 0.0, "Vzz_axis": "along c", "isotope": "197Au", "quadrupole_coupling_size_MHz": 132, "highest_NQR_line_MHz": 66.0}, "Au2": {"Vzz_1e21_V_per_m2": 8.06, "asymmetry": 0.0, "Vzz_axis": "along c", "isotope": "197Au", "quadrupole_coupling_size_MHz": 107, "highest_NQR_line_MHz": 53.3}, "Au3": {"Vzz_1e21_V_per_m2": 28.5, "asymmetry": 0.14, "Vzz_axis": "at right angles to c", "isotope": "197Au", "quadrupole_coupling_size_MHz": 377, "highest_NQR_line_MHz": 189}, "Ga1": {"Vzz_1e21_V_per_m2": 4.08, "asymmetry": 0.0, "isotope": "69Ga", "quadrupole_coupling_size_MHz": 16.9, "highest_NQR_line_MHz": 8.44}, "Ga2": {"Vzz_1e21_V_per_m2": -1.49, "asymmetry": 0.11, "isotope": "69Ga", "quadrupole_coupling_size_MHz": 6.16, "highest_NQR_line_MHz": 3.08}}}, "structure": {"cell": {"a": 4.529, "c": 11.249}, "sites": [["Sr", "2g", 0, 0.5, 0.274], ["Y", "1a", 0, 0, 0], ["Au", "1c", 0.5, 0.5, 0.5], ["Au", "1d", 0, 0, 0.5], ["Au", "2g", 0, 0.5, 0.8426], ["Ga", "1b", 0.5, 0.5, 0], ["Ga", "2g", 0, 0.5, 0.6165]], "relaxed_in": "r²SCAN", "starting_structure": "a calculated one from the Alexandria database"}, "ground_state": {"method": "r²SCAN", "program": "dft", "energy_above_hull_meV_per_atom": 92, "magnetic_order": "none"}, "notes_on_the_results": {"notes": ["By Löwdin's projections in the DFT code, Au1's d orbitals hold 9.61 electrons, and dxy + dx²−y² − (dxz + dyz)/2 − dz² is 0.00, with z along the axis of Vzz; Au2's d orbitals hold 9.61 electrons, and dxy + dx²−y² − (dxz + dyz)/2 − dz² is 0.00, with z along the axis of Vzz; Au3's d orbitals hold 9.57 electrons, and dxy + dx²−y² − (dxz + dyz)/2 − dz² is +0.01, with z along the axis of Vzz. These counts move charge from anions to cations, so they compare only between sites with like neighbours, and to about 0.03 electron. A positive imbalance makes Vzz more positive, but uneven p orbitals, which aren't counted, often outweigh it.", "The gradient at Au1, Au2 and Au3 is less sure than the known error says. Those of linear gold(I) were 11 to 38% too small, and those of square-planar gold(III) up to 1.9 mm/s off, most of all where the measured one is near zero.", "At Sr, Y, Ga1 and Ga2, a coarser mesh of k-points may change the gradient by up to a quarter, or by 0.04 × 10²¹ V/m² where it is small."]}, "run_times": {"this_property": ["r²SCAN single point with electric field gradients (10 atoms, 1,620 k-points): 1.7 min on 4 vCPUs (Intel Xeon).", "r²SCAN single point with electric field gradients on a coarser k-mesh as a check (10 atoms, 784 k-points): 51 s on 4 vCPUs (Intel Xeon).", "r²SCAN single point (10 atoms, 384 k-points): 2.0 min on 4 vCPUs (Intel Xeon).", "Together these used 18 vCPU-minutes."]}}